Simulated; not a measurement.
{"material": "amorphous SiO₂/largely crystalline HfO₂ with an oxide layer of 75% V and 25% Dy", "family": "dipole layers between amorphous silica and largely crystalline hafnia", "design": {"dopant": "V", "codopant": "Dy", "share": 25}, "added_cations_1e14_per_cm2": {"Dy": 1.81, "V": 5.44}, "method": "Learned potentials made this structure. NEP89 quenched the two films, and PET-MAD relaxed them, and then, with every mass set to 25 u, melted the middle of the stack at 5000 K, held it at 3200 K for 4.5 ps, cooled it to 1400 K in 9 ps and then to 100 K, and relaxed it. r²SCAN in our DFT code at 500 eV (PAW, Γ point, dipole correction) then relaxed it for up to 12 steps, towards 0.12 eV/Å. Atoms tagged 0 stayed where the potentials put them, and those tagged 2 moved as one body. The undoped stacks' and crystalline oxides' values were calculated beforehand in our DFT code, with the same PAW files. A threshold shift is the vacuum step of a blank, which is the same stack with a layer of HfO₂, less this stack's. The learned potential is poor for open 4f shells, so it melted Y in place of Dy, and only the DFT relaxation tells the two apart. There Dy is trivalent, with its 4f electrons held in the core, so their levels are left out of the gap.", "check_against_measurements": "This method missed its check: for six elements, differences between mean shifts were 0.32 V off, where 0.25 was allowed and predicting no change gives 0.44. That supports a large change's direction, and not its size. The other quantities are unchecked. Measured with Dy alone, in other stacks: about −0.25 V from a 1 nm cap, of which an unknown share reached the interface (Van Elshocht et al., Journal of Vacuum Science and Technology B 27, 209, 2009). No measured shift was compared for V.", "limits": "There is no silicon channel, gate metal or fixed charge, and the layer was put at the interface by hand. The potentials have no explicit long-range electrostatics. PET-MAD's energies favour large dipoles more than r²SCAN's do, so it probably exaggerates differences between layers. The slab's free faces can set its gap. The melt's height is fixed by an assumed volume for each oxide, which the added thickness mostly repeats.", "note": "This is one small glass. Its step scatters from glass to glass by 0.6 to 1.2 V, depending on the layer, so only the mean of many is a prediction. A state's shares are as our DFT code divides it among the atoms, and another division would give other shares.", "caution": "Some of these results are doubtful; see the notes after them.", "zero_of_the_shifts": "The blank only adds HfO₂ to HfO₂, which should shift nothing, yet its vacuum step lies 0.26 ± 0.05 V from that of the stack with no layer, for an unknown cause. So the zero of these shifts is unsure by about that much, and those from the blank were mostly more negative than the measured ones. This layer's mean shift is negative from the blank and positive from the stack with no layer, so the calculation doesn't show which way it moves a threshold.", "threshold_shift_of_all_cells_V": {"mean": -0.246, "standard_error": 0.07, "cells": 124, "mean_from_the_stack_with_no_layer": 0.017}, "r2SCAN": {"vacuum_step_hafnia_less_silica_eV": -1.238, "slab_gap_eV": 2.06, "highest_filled_state_shares": {"O": 0.95, "Si": 0.04, "Hf": 0.0, "Dy": 0.01, "V": 0.0}, "lowest_empty_state_shares": {"O": 0.25, "Si": 0.0, "Hf": 0.02, "Dy": 0.01, "V": 0.73}, "threshold_shift_V": -0.321, "largest_force_left_eV_per_angstrom": 0.075, "dopants": {"Dy": {"effective_coordination_number": 4.73, "oxygen_bond_angstrom": 2.219, "share_of_its_oxygens_on_Si": 0.45, "share_of_its_oxygens_on_Hf": 0.0}, "V": {"effective_coordination_number": 3.71, "oxygen_bond_angstrom": 1.717, "share_of_its_oxygens_on_Si": 0.05, "share_of_its_oxygens_on_Hf": 0.4}}, "Si_O_Si_bridges": 46, "oxygens_on_one_Si": 4, "O_O_bonds": 0}, "structure_from_the_learned_potentials": {"cell_angstrom": [10.5, 10.5, 30.0], "elements": "O O Si O O O O Si Si O O Si O O O Si O O Si Si Si O O Si O O O Si O O Si Si O O O O O Si Si O O O Si Si O O Si O O Si O O O O O O O O O Si O Si Si O O O O Si Si O O Si O Hf O Hf O Hf Hf O O Hf Hf O O O O Hf O O O O O O O Hf O Hf O Hf O Hf O O Hf O O Hf O O O Hf O Hf O O O O O Hf O O O Hf O O O O Hf Hf O Hf Hf Hf O O O Hf O O O O O Hf Dy V O O O O V V O O O V O O O O Dy O O O O O V O O V", "tags": "01110100010100111001001000001100110001001010111011101010000110101111011111221112112122221122211211111212211122222222111112111212122112122221122211111111111111111111111111", "positions_angstrom": [[2.293, 9.936, 7.292], [7.789, 0.704, 10.146], [5.024, 7.664, 12.112], [2.941, 5.444, 10.747], [10.026, 10.475, 7.498], [9.39, 6.813, 12.279], [7.614, 9.796, 6.189], [3.198, 8.731, 6.698], [0.568, 2.601, 8.766], [3.864, 1.284, 12.659], [9.346, 1.275, 5.401], [4.973, 0.113, 12.292], [1.461, 1.271, 8.773], [9.196, 4.045, 5.532], [5.662, 3.094, 12.393], [6.144, 6.313, 9.858], [6.59, 7.554, 12.639], [6.15, 9.936, 8.344], [1.002, 10.329, 8.192], [6.671, 4.057, 11.59], [3.392, 6.002, 7.574], [3.493, 7.612, 7.851], [7.421, 5.108, 12.575], [0.441, 7.893, 5.898], [5.853, 1.203, 6.383], [0.282, 7.858, 7.539], [1.754, 5.787, 7.641], [6.083, 5.442, 6.84], [7.619, 6.702, 10.416], [5.241, 0.227, 10.687], [0.398, 6.431, 8.35], [9.341, 2.633, 6.321], [5.72, 4.93, 10.592], [3.658, 2.926, 10.587], [2.081, 8.043, 5.626], [0.166, 2.857, 7.224], [4.703, 9.292, 6.216], [2.998, 4.154, 9.774], [6.062, 10.117, 6.728], [10.09, 9.16, 5.317], [3.241, 3.992, 12.94], [6.029, 2.026, 8.844], [2.845, 5.448, 12.338], [9.2, 10.286, 6.092], [0.831, 9.565, 9.651], [1.49, 3.787, 9.35], [0.462, 9.633, 11.241], [9.614, 5.577, 7.754], [9.421, 9.484, 11.589], [4.086, 2.81, 12.154], [9.848, 2.358, 9.766], [6.267, 6.156, 8.283], [3.888, 6.647, 12.874], [4.55, 5.86, 6.373], [1.126, 0.365, 12.155], [10.116, 6.56, 5.386], [7.469, 5.895, 6.067], [5.995, 3.833, 6.844], [8.076, 2.392, 7.301], [6.307, 0.569, 9.525], [4.294, 9.084, 12.495], [9.087, 5.544, 6.177], [8.64, 1.98, 10.767], [3.85, 4.76, 8.544], [1.169, 8.25, 11.861], [1.298, 5.863, 12.602], [5.087, 7.4, 10.507], [0.381, 6.84, 11.62], [6.465, 2.39, 7.326], [7.713, 3.308, 10.661], [0.357, 6.52, 9.986], [7.817, 6.582, 12.029], [6.407, 4.72, 20.979], [8.075, 0.744, 20.538], [4.661, 0.568, 22.674], [8.153, 1.83, 24.253], [1.208, 10.1, 19.074], [1.241, 6.086, 20.532], [3.018, 3.406, 19.261], [6.399, 2.981, 24.682], [6.613, 7.229, 20.287], [6.183, 8.87, 18.983], [9.899, 4.416, 23.15], [1.711, 5.106, 18.73], [4.66, 5.818, 22.668], [9.906, 0.539, 24.627], [1.149, 0.573, 22.669], [4.655, 7.077, 24.25], [1.096, 2.557, 19.288], [9.562, 8.676, 17.215], [9.908, 8.231, 24.68], [8.156, 8.546, 22.867], [4.657, 8.545, 22.861], [8.132, 9.687, 19.176], [8.228, 4.767, 19.082], [4.653, 1.83, 24.253], [6.425, 2.003, 20.749], [4.718, 6.142, 20.479], [10.34, 6.41, 17.16], [6.398, 3.46, 19.156], [6.635, 7.543, 17.352], [1.15, 1.831, 24.252], [1.317, 7.553, 18.916], [1.15, 3.297, 22.86], [1.152, 7.081, 24.247], [2.874, 9.977, 21.088], [4.49, 7.591, 19.035], [9.728, 3.31, 19.331], [6.409, 0.54, 24.624], [4.652, 3.292, 22.858], [2.902, 5.788, 24.612], [9.905, 9.668, 23.153], [8.148, 5.823, 22.67], [2.901, 4.411, 23.148], [8.15, 3.296, 22.862], [1.144, 5.821, 22.667], [10.495, 7.799, 14.843], [2.849, 4.684, 20.97], [4.703, 2.286, 18.936], [10.042, 8.873, 19.184], [9.792, 7.198, 20.332], [2.903, 8.228, 24.678], [2.96, 1.985, 20.777], [4.699, 0.916, 20.559], [10.052, 4.681, 20.935], [6.403, 5.788, 24.626], [8.46, 5.95, 15.764], [6.403, 8.23, 24.683], [2.913, 8.781, 19.499], [6.408, 9.663, 23.156], [8.161, 0.573, 22.671], [1.13, 0.959, 20.61], [8.157, 6.008, 20.601], [6.401, 4.415, 23.152], [9.781, 1.92, 20.84], [9.9, 2.982, 24.68], [2.903, 0.539, 24.62], [8.154, 7.078, 24.254], [2.902, 2.98, 24.678], [2.885, 7.246, 20.904], [9.955, 9.936, 20.999], [1.155, 8.548, 22.856], [9.899, 5.789, 24.622], [2.906, 9.664, 23.153], [2.838, 8.234, 14.509], [1.096, 0.779, 13.906], [8.125, 2.142, 18.964], [10.188, 0.222, 14.505], [2.375, 7.436, 16.504], [7.885, 8.636, 15.083], [6.337, 8.613, 16.079], [1.158, 3.367, 16.179], [4.867, 8.308, 15.233], [2.358, 2.851, 17.168], [2.253, 10.292, 14.61], [1.443, 6.305, 17.344], [4.486, 10.072, 19.058], [6.908, 3.802, 17.125], [1.607, 4.978, 15.935], [8.987, 1.694, 12.283], [8.368, 10.374, 13.213], [6.191, 9.951, 17.05], [1.208, 2.436, 14.683], [4.676, 4.774, 19.048], [10.044, 3.529, 17.098], [8.353, 3.381, 14.962], [9.251, 7.628, 15.862], [6.269, 0.154, 13.174], [6.311, 9.938, 20.95], [8.344, 4.235, 16.289]]}, "structure_after_r2SCAN": {"cell_angstrom": [10.5, 10.5, 30.0], "elements": "O O Si O O O O Si Si O O Si O O O Si O O Si Si Si O O Si O O O Si O O Si Si O O O O O Si Si O O O Si Si O O Si O O Si O O O O O O O O O Si O Si Si O O O O Si Si O O Si O Hf O Hf O Hf Hf O O Hf Hf O O O O Hf O O O O O O O Hf O Hf O Hf O Hf O O Hf O O Hf O O O Hf O Hf O O O O O Hf O O O Hf O O O O Hf Hf O Hf Hf Hf O O O Hf O O O O O Hf Dy V O O O O V V O O O V O O O O Dy O O O O O V O O V", "tags": "01110100010100111001001000001100110001001010111011101010000110101111011111221112112122221122211211111212211122222222111112111212122112122221122211111111111111111111111111", "positions_angstrom": [[2.293, 9.936, 7.292], [7.786, 0.686, 10.158], [5.068, 7.667, 12.07], [2.96, 5.442, 10.719], [10.026, 10.475, 7.498], [9.441, 6.8, 12.265], [7.614, 9.796, 6.189], [3.198, 8.731, 6.698], [0.568, 2.601, 8.766], [3.913, 1.288, 12.653], [9.346, 1.275, 5.401], [5.014, 0.114, 12.277], [1.461, 1.271, 8.773], [9.196, 4.045, 5.532], [5.713, 3.078, 12.364], [6.18, 6.325, 9.853], [6.623, 7.525, 12.59], [6.15, 9.936, 8.344], [1.002, 10.329, 8.192], [6.705, 4.062, 11.571], [3.392, 6.002, 7.574], [3.493, 7.612, 7.851], [7.488, 5.093, 12.542], [0.441, 7.893, 5.898], [5.853, 1.203, 6.383], [0.282, 7.858, 7.539], [1.754, 5.787, 7.641], [6.083, 5.442, 6.84], [7.668, 6.685, 10.391], [5.246, 0.241, 10.674], [0.398, 6.431, 8.35], [9.341, 2.633, 6.321], [5.742, 4.957, 10.606], [3.688, 2.921, 10.573], [2.081, 8.043, 5.626], [0.166, 2.857, 7.224], [4.703, 9.292, 6.216], [3.004, 4.141, 9.765], [6.062, 10.117, 6.728], [10.09, 9.16, 5.317], [3.317, 4.003, 12.915], [6.029, 2.026, 8.844], [2.888, 5.44, 12.307], [9.2, 10.286, 6.092], [0.886, 9.515, 9.607], [1.492, 3.774, 9.366], [0.535, 9.579, 11.187], [9.614, 5.577, 7.754], [9.497, 9.439, 11.531], [4.136, 2.808, 12.135], [9.826, 2.347, 9.712], [6.267, 6.156, 8.283], [3.926, 6.65, 12.803], [4.55, 5.86, 6.373], [1.236, 0.316, 12.046], [10.116, 6.56, 5.386], [7.469, 5.895, 6.067], [5.995, 3.833, 6.844], [8.076, 2.392, 7.301], [6.31, 0.571, 9.516], [4.33, 9.087, 12.438], [9.087, 5.544, 6.177], [8.645, 1.98, 10.73], [3.85, 4.76, 8.544], [1.251, 8.207, 11.815], [1.336, 5.822, 12.58], [5.132, 7.434, 10.463], [0.428, 6.808, 11.607], [6.465, 2.39, 7.326], [7.715, 3.301, 10.621], [0.365, 6.497, 9.98], [7.87, 6.573, 12.004], [6.687, 4.786, 20.563], [8.366, 0.817, 20.122], [4.944, 0.661, 22.26], [8.436, 1.923, 23.839], [1.472, 10.148, 18.651], [1.508, 6.165, 20.156], [3.305, 3.455, 18.868], [6.682, 3.074, 24.268], [6.896, 7.291, 19.873], [6.461, 8.926, 18.576], [10.182, 4.509, 22.737], [1.943, 5.149, 18.352], [4.944, 5.911, 22.255], [10.189, 0.633, 24.214], [1.433, 0.667, 22.256], [4.938, 7.171, 23.837], [1.381, 2.59, 18.868], [9.774, 8.685, 16.843], [10.192, 8.324, 24.266], [8.44, 8.639, 22.453], [4.941, 8.638, 22.448], [8.405, 9.755, 18.77], [8.517, 4.822, 18.661], [4.937, 1.923, 23.84], [6.712, 2.073, 20.327], [4.993, 6.199, 20.067], [10.538, 6.413, 16.86], [6.681, 3.515, 18.75], [6.87, 7.518, 16.984], [1.434, 1.924, 23.838], [1.539, 7.596, 18.581], [1.433, 3.391, 22.447], [1.436, 7.174, 23.833], [3.15, 10.048, 20.658], [4.77, 7.644, 18.641], [10.027, 3.374, 18.954], [6.693, 0.633, 24.211], [4.936, 3.385, 22.445], [3.186, 5.881, 24.199], [10.189, 9.761, 22.74], [8.432, 5.917, 22.256], [3.185, 4.504, 22.734], [8.434, 3.39, 22.449], [1.428, 5.914, 22.253], [10.867, 7.803, 14.58], [3.137, 4.764, 20.556], [4.984, 2.34, 18.524], [10.308, 8.928, 18.806], [10.033, 7.28, 19.969], [3.186, 8.321, 24.265], [3.246, 2.058, 20.371], [4.98, 0.973, 20.141], [10.332, 4.758, 20.534], [6.687, 5.882, 24.212], [8.74, 5.96, 15.354], [6.686, 8.323, 24.27], [3.182, 8.826, 19.073], [6.692, 9.757, 22.742], [8.444, 0.666, 22.258], [1.418, 1.011, 20.19], [8.426, 6.065, 20.186], [6.685, 4.508, 22.739], [10.073, 1.995, 20.452], [10.184, 3.075, 24.266], [3.186, 0.632, 24.207], [8.438, 7.171, 23.841], [3.185, 3.073, 24.264], [3.164, 7.32, 20.497], [10.236, 10.016, 20.585], [1.439, 8.641, 22.443], [10.183, 5.883, 24.209], [3.19, 9.757, 22.74], [2.871, 8.247, 14.324], [1.205, 0.767, 13.772], [8.433, 2.201, 18.555], [10.293, 0.245, 14.391], [2.647, 7.536, 16.343], [8.131, 8.559, 14.723], [6.54, 8.549, 15.692], [1.424, 3.457, 15.817], [5.018, 8.247, 14.962], [2.639, 2.918, 16.772], [2.359, 10.316, 14.522], [1.659, 6.322, 16.996], [4.766, 10.125, 18.645], [7.177, 3.82, 16.715], [1.88, 5.09, 15.56], [9.074, 1.7, 12.219], [8.445, 10.38, 13.122], [6.449, 9.923, 16.627], [1.355, 2.481, 14.371], [4.952, 4.83, 18.635], [10.334, 3.59, 16.718], [8.654, 3.39, 14.595], [9.537, 7.623, 15.52], [6.322, 0.125, 13.143], [6.59, 10.015, 20.536], [8.622, 4.257, 15.909]]}, "notes_on_the_results": {"known_limit": "Where our DFT code holds a lanthanide's 4f shell in the core, it uses pslibrary's PAW files with an added f projector. That projector was set by agreement with VASP, so a repeat in VASP isn't wholly independent. "}, "run_times": ["melt and quench of 2 cells with the learned potential PET-MAD, 64 runs (170 atoms): 2,067 to 5,485 s each on 4 vCPUs (AMD EPYC, Intel Xeon).", "r²SCAN relaxation in our DFT code, 127 runs (170 atoms): 118 to 1,572 s each on 16 vCPUs (AMD EPYC, Intel Xeon).", "HSE06 single point in our DFT code, 4 runs (170 atoms): 917 to 1,765 s each on 16 vCPUs (AMD EPYC, Intel Xeon)."]}